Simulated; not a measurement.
{"formula": "Cs3HSe2O8", "space_group": "C2/m", "property": "phonon spectrum", "method": {"name": "harmonic phonons by finite displacements in r²SCAN", "program": "Our DFT code for the forces and phonopy 4.13 for the interpolation, with our own scripts for the force constants and sums", "known_error": "In our tests of r²SCAN, 11 of 136 crystals with a measured structure had an imaginary mode, and in 7 crystals whose lowest mode was at 20i to 73i cm⁻¹, VASP's lay within 9 cm⁻¹ of it."}, "notes": ["The force constants are from frozen waves at 6 distinct wavevectors, on a superlattice that is at least 12 Å across.", "The LO–TO splitting is from Born charges and ε∞ found by perturbation theory in our DFT code with r²SCAN.", "The optical frequencies at Γ are without the shift of the longitudinal modes.", "The zone's boundary is listed only where a wave doubles the cell.", "The dispersion's lines are in the reciprocal axes of the conventional cell, and run from Γ up to the wave that doubles the primitive cell. A point with * is interpolated, which is least sure for the lowest branches, and can make a real mode imaginary. At ζ = 0 the longitudinal modes have their shift for that direction.", "A negative frequency is an imaginary one.", "Wavevectors q are in the reciprocal axes of the conventional cell.", "The remaining notes are on the crystal's structure and ground state.", "The gap in r²SCAN is typically 20 to 30% too narrow, by our tests."], "caution": "Some of these results are doubtful; see the notes after them.", "structure": {"cell": {"a": 10.932, "b": 6.382, "c": 8.458, "beta": 112.09}, "sites": [["Cs", "2a", 0, 0, 0], ["Cs", "4i", 0.1973, 0, 0.609], ["H", "2b", 0, 0.5, 0], ["Se", "4i", 0.4301, 0, 0.2358], ["O", "4i", 0.2893, 0, 0.2608], ["O", "4i", 0.3961, 0, 0.0214], ["O", "8j", 0.0165, 0.2875, 0.3112]], "relaxed_in": "r²SCAN", "starting_structure": "a calculated one from the Materials Project"}, "values": {"has_imaginary_modes": true, "most_imaginary_frequency_cm-1": -616, "most_imaginary_at": "Γ", "highest_frequency_cm-1": 1556, "optical_frequencies_at_gamma_cm-1": [-616, 49, 50, 59, 60, 62, 68, 71, 82, 84, 87, 91, 95, 102, 104, 115, 122, 122, 233, 319, 322, 322, 363, 389, 389, 394, 416, 435, 598, 793, 800, 863, 881, 887, 896, 898, 934, 1178, 1554], "highest_longitudinal_frequency_at_gamma_cm-1": 1556, "frequencies_at_zone_boundary_cm-1": {"q = (1/2, 1/2, 0)": [-584, 36, 40, 40, 48, 50, 52, 57, 64, 64, 75, 85, 87, 87, 91, 104, 108, 111, 115, 124, 125, 232, 320, 322, 331, 366, 390, 396, 402, 410, 453, 596, 797, 800, 860, 884, 894, 900, 920, 953, 1186, 1555], "q = (1, 0, 0)": [-546, 20, 42, 44, 45, 54, 58, 66, 69, 69, 76, 78, 81, 89, 93, 99, 109, 109, 116, 120, 130, 240, 320, 321, 326, 371, 391, 393, 399, 413, 463, 596, 799, 803, 861, 880, 886, 914, 915, 971, 1178, 1555], "q = (1/2, 1/2, 1/2)": [-497, 35, 36, 42, 44, 53, 60, 67, 68, 71, 75, 84, 86, 88, 90, 103, 106, 110, 114, 122, 128, 236, 316, 328, 330, 369, 389, 390, 400, 402, 453, 594, 797, 798, 860, 887, 895, 905, 912, 949, 1185, 1555], "q = (1, 0, 1/2)": [-412, 30, 42, 46, 48, 50, 50, 57, 63, 63, 81, 81, 86, 90, 95, 103, 108, 109, 122, 130, 132, 244, 312, 325, 328, 375, 392, 392, 398, 400, 469, 593, 800, 801, 859, 880, 887, 903, 929, 972, 1178, 1555], "q = (0, 0, 1/2)": [-350, 31, 33, 35, 40, 47, 52, 55, 60, 66, 77, 82, 83, 95, 99, 99, 101, 116, 119, 126, 161, 236, 313, 328, 331, 369, 388, 394, 395, 405, 442, 598, 793, 800, 864, 880, 888, 894, 901, 933, 1178, 1556]}, "dispersion_cm-1": {"(ζ, 0, 0)": {"ζ = 0": [-544, 0, 0, 0, 50, 51, 59, 60, 62, 68, 71, 84, 84, 91, 95, 100, 102, 104, 122, 122, 134, 233, 319, 322, 322, 363, 389, 394, 396, 416, 464, 598, 799, 801, 863, 881, 887, 898, 922, 971, 1178, 1554], "ζ = 1/2*": [-543, 15, 23, 43, 45, 50, 55, 63, 64, 69, 71, 79, 86, 92, 97, 98, 103, 108, 119, 121, 129, 235, 319, 321, 325, 368, 390, 394, 398, 414, 466, 597, 798, 802, 862, 881, 887, 902, 923, 971, 1178, 1555], "ζ = 1": [-546, 20, 42, 44, 45, 54, 58, 66, 69, 69, 76, 78, 81, 89, 93, 99, 109, 109, 116, 120, 130, 240, 320, 321, 326, 371, 391, 393, 399, 413, 463, 596, 799, 803, 861, 880, 886, 914, 915, 971, 1178, 1555]}, "(0, ζ, 0)": {"ζ = 0": [-616, 0, 0, 0, 49, 50, 60, 61, 62, 68, 71, 82, 87, 91, 92, 95, 104, 115, 120, 122, 130, 233, 319, 322, 322, 363, 389, 394, 409, 416, 435, 598, 793, 801, 863, 881, 896, 898, 922, 934, 1183, 1554], "ζ = 1/2*": [-589, 32, 38, 42, 45, 50, 60, 62, 63, 67, 75, 79, 83, 87, 93, 105, 109, 111, 117, 123, 125, 233, 319, 324, 328, 366, 389, 397, 405, 410, 449, 596, 796, 800, 860, 884, 897, 903, 917, 948, 1186, 1555], "ζ = 1": [-546, 20, 42, 44, 45, 54, 58, 66, 69, 69, 76, 78, 81, 89, 93, 99, 109, 109, 116, 120, 130, 240, 320, 321, 326, 371, 391, 393, 399, 413, 463, 596, 799, 803, 861, 880, 886, 914, 915, 971, 1178, 1555]}, "(0, 0, ζ)": {"ζ = 0": [-349, 0, 0, 0, 50, 50, 59, 60, 68, 69, 71, 83, 84, 91, 95, 102, 104, 114, 122, 122, 169, 233, 319, 322, 335, 363, 389, 393, 394, 416, 440, 598, 793, 801, 863, 881, 887, 897, 898, 934, 1178, 1556], "ζ = 1/4*": [-349, 17, 18, 27, 48, 49, 50, 61, 65, 68, 74, 82, 84, 96, 97, 98, 103, 114, 122, 124, 165, 234, 315, 326, 333, 366, 388, 393, 395, 411, 441, 598, 793, 800, 863, 880, 887, 895, 900, 934, 1178, 1556], "ζ = 1/2": [-350, 31, 33, 35, 40, 47, 52, 55, 60, 66, 77, 82, 83, 95, 99, 99, 101, 116, 119, 126, 161, 236, 313, 328, 331, 369, 388, 394, 395, 405, 442, 598, 793, 800, 864, 880, 888, 894, 901, 933, 1178, 1556]}}, "density_of_states": {"bin_width_cm-1": 100, "percent_of_modes": [34, 14, 2, 16, 6, 2, 0, 4, 9, 6, 0, 2, 0, 0, 0, 2], "percent_imaginary": 2.4}, "mean_frequency_cm-1": null, "zero_point_energy_meV_per_atom": null, "vibrational_entropy_J_per_K_mol_atoms": null, "isochoric_heat_capacity_J_per_K_mol_atoms": null}, "ground_state": {"method": "r²SCAN", "program": "our DFT code", "energy_above_hull_meV_per_atom": 0, "magnetic_order": "none"}, "notes_on_the_results": {"notes": ["There are imaginary modes at 6 of the 6 wavevectors that were calculated. The lowest calculated mode is 616i cm⁻¹ at Γ. It has 70% of its kinetic energy on H, 17% on O and 12% on Se. H moves furthest. So the crystal would distort at 0 K, unless zero-point motion prevents it. Heat can make such a structure stable, which harmonic phonons can't show.", "The sums over the modes don't count as values, since they need every mode to be real. With every imaginary mode, which is 2.4% of all, taken as a real one of the same size, the sums over the zone give a mean frequency of 382 cm⁻¹, a zero-point energy of 71.0 meV per atom, and at 298 K an entropy of 28.8 and a heat capacity of 18.4 J/(K·mol of atoms). The lowest gap in the spectrum runs from 252 to 312 cm⁻¹."]}, "run_times": {"this_property": ["Our DFT code, r²SCAN single point, 31 runs (14 atoms, 4×4×4 k-mesh): 14 to 30 s each on 4 vCPUs (AMD EPYC), summing to 12 min.", "Our DFT code, r²SCAN single point, 87 runs (28 atoms, 32 k-points): 12 to 21 s each on 16 vCPUs (AMD EPYC), summing to 22 min.", "Our DFT code, r²SCAN DFPT permittivity and Born charges with their ground state (14 atoms, 30 k-points, further k-points of its own for the field's response): 15 s on 16 vCPUs (AMD EPYC).", "phonopy, phonon spectrum and thermal properties from given force constants (14 atoms): 4 s on 4 vCPUs (AMD EPYC).", "phonopy, phonon density of states from given force constants (14 atoms): 2 s on 4 vCPUs (AMD EPYC).", "phonopy, phonon dispersion from given force constants (14 atoms): 2 s on 4 vCPUs (AMD EPYC).", "Together these used 6.7 vCPU-hours."]}}